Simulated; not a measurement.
{"formula": "V5Si3", "space_group": "I4/mcm", "property": "core-level shift in X-ray photoemission", "of": {"line": "Si 2p", "reference": "silicon, in space group 227"}, "method": {"name": "r²SCAN without spin–orbit coupling, with a core electron lifted to the Fermi level on one atom in a supercell of 48 atoms, and the valence electrons relaxed (ΔSCF). Our own script subtracts the reference crystal's result", "program": "VASP 6.6.1, with our DFT code and pydefect 0.10.1 for a charged supercell's images", "known_error": "In our tests on 43 lines of metals it missed the measured shifts by 0.3 eV on average, and Pd's and Pt's in intermetallics were about 0.6 too high."}, "notes": ["The reference is counted from its valence band's top, so the shift is higher than it would be from its Fermi level, by up to its gap. The reference's hole is corrected for its periodic images, and that is subtracted with it.", "The sites of Si are numbered as the structure lists them, and a value without a site is the mean over its atoms.", "A positive shift is a higher binding energy than the reference's. The initial-state part is from the level's depth in the ground state, and the screening part is positive where the hole is screened less well than in the reference. Satellites, vibrations and surfaces are left out.", "The level's depth is from the crystal's own cell, and the screening part from two runs of the supercell with the same settings, with the hole and without. There the hole's atom is a species of its own, and the others may have softer PAW files.", "The reference was calculated at its measured structure."], "values": {"binding_energy_from_the_fermi_level_eV": 98.32, "binding_energy_shift_eV": -0.47, "initial_state_part_eV": -0.27, "screening_part_eV": -0.2, "binding_energy_from_the_fermi_level_by_site_eV": {"Si1": 98.48, "Si2": 98.24}, "binding_energy_shift_by_site_eV": {"Si1": -0.31, "Si2": -0.55}, "initial_state_part_by_site_eV": {"Si1": -0.17, "Si2": -0.33}, "screening_part_by_site_eV": {"Si1": -0.15, "Si2": -0.22}, "counted_from": "the Fermi level", "reference_counted_from": "the valence band's top"}, "structure": {"cell": {"a": 9.351, "c": 4.697}, "sites": [["V", "4b", 0, 0.5, 0.25], ["V", "16k", 0.0745, 0.2246, 0], ["Si", "4a", 0, 0, 0.25], ["Si", "8h", 0.1659, 0.6659, 0]], "relaxed_in": "r²SCAN", "starting_structure": "a measured one from the Crystallography Open Database"}, "ground_state": {"method": "r²SCAN", "program": "our DFT code", "energy_above_hull_meV_per_atom": 0, "magnetic_order": "none"}, "run_times": {"this_property": ["Our DFT code, r²SCAN DFPT permittivity and Born charges with their ground state (2 atoms, 9×9×9 k-mesh, 9×9×9 k-mesh for the density and further k-points of its own for the field's response): 3 s on 4 vCPUs (AMD EPYC).", "pydefect, image-charge correction: 2 s on 4 vCPUs (AMD EPYC).", "Its runs, timed or not, include those on its reference."]}}